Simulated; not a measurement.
{"title": "Selective deposition: HfCl₄ [hafnium tetrachloride] on a layer of the inhibitor SiMe₃(NMe₂) [(dimethylamino)trimethylsilane] on bare Ta(110)", "layer": {"each_molecule_binds_by": "SiMe₃(NMe₂) → SiC₅H₁₄N* + ½ H₂", "molecules_in_the_full_cell": 2, "molecules_per_nm2": 1.6, "note": "The layer is taken as given here, whether or not it would form and last at a process's temperature."}, "notation": "A star marks what is bound to the surface, and an inhibitor's group is written as its formula in square brackets.", "series": [{"series": "Selective deposition: HfCl₄ [hafnium tetrachloride] on a layer of SiMe₃(NMe₂) [(dimethylamino)trimethylsilane] on each surface", "what_changes": "the surface"}, {"series": "Selective deposition: each precursor on a layer of SiMe₃(NMe₂) [(dimethylamino)trimethylsilane] on bare Ta(110)", "what_changes": "the precursor"}, {"series": "Selective deposition: HfCl₄ [hafnium tetrachloride] on a layer of each inhibitor on bare Ta(110)", "what_changes": "the inhibitor"}], "method": {"slab": "The slab was cut from the bulk crystal, with 4 atomic layers. The lowest 2 are held at the bulk's places. Learned potentials proposed the layer's packing. For this record DFT relaxed all but the 32 held atoms of the slab's 106 (Ta₆₄Si₂C₁₀H₂₈N₂), in a periodic cell of 11.41 by 11.41 Å at 109° (1.23 nm²) that is 27.5 Å high. Those atoms and that height are the full layer's.", "dft": "Plane-wave PAW DFT, with a cutoff of 510 eV (around which the plane waves fade out), a 3×3 mesh of k-points shifted from Γ by 0.5 and 0.5 of a step, Gaussian smearing of 0.2 eV and a dipole correction. Each gas is one molecule in a box, at the same cutoff. Structures were converged on r²SCAN+rVV10's own forces, to 0.05 eV/Å, or at worst 0.1, unless a doubt says otherwise, by our optimiser, in which a learned potential only chooses the next point. Each energy is then a single point with a search for lower electronic states, magnetic ones included. The values in optB88-vdW and rev-vdW-DF2 are such single points on r²SCAN+rVV10's structures, and not those methods' own minima or saddles.", "search": "The structures were proposed by the potential PET-MAD (PET-MAD-S 1.6, learned from r²SCAN without spin), with D3(BJ) added. For binding, the whole precursor was dropped on the layer from up to 32 starts, and the lowest were briefly annealed with the layer. A reaction's own start counts as bound too, unless the potential's way in to it has a hump that would hinder it. A lower start behind such a hump is noted, or listed as a reaction if it binds by over 1.8 eV. Each search's energies count from the lowest, in DFT, of a few forms of the layer alone, among them any lower one that it had itself made. These reactions were searched, unless a note says otherwise: the sort that is fastest on the clean face and up to two others, at the roomiest places that the layer leaves, and the likeliest of a few sorts of attack on the inhibitor. For each, the precursor was lowered into the layer from up to 32 starts, held with its bonds half made, and annealed. The lowest structures were climbed to saddles, or scanned along those bonds. Where the top was low, the precursor was also drawn back out by stages, to look for a higher point on its way in. DFT then converged the best path's top and its products, but didn't follow the path between them. A saddle has a negative curvature in DFT along the reacting bonds, and may have soft unstable motions besides. Where none was reached, the top is a structure that springs held, without the springs' energy, which can lie above or below the true saddle. Where the way in has a top too, the values are for the one whose free energy at 500 K is estimated to be higher, and each rate takes whichever is higher by its own method and temperature. A second learned potential also annealed some of the best structures, and its structure is used where DFT found that clearly lower. A lower pose or path, or another reaction altogether, may exist.", "states": "All of these are r²SCAN+rVV10's, unless a key names another method. An atom's number is its place in the cell, and a bonded neighbour is any atom within about 1.3 times the sum of the covalent radii, which at a saddle can be a mere contact. Energies count from the surface before the step, with any arriving gas far away. The dipole is the whole cell's, and is positive where its positive end is on top. The room above a site is the mean distance to the inhibitors' nearest heavy atom from points 1.5, 3 and 4.5 Å above it, each counted up to 6 Å. Positions are those of the precursor and the atoms that hold it, with the vacuum along +z.", "rates": "Rates are by transition-state theory, from each named method's energies on r²SCAN+rVV10's structures, with a value for each temperature. The spread is the range of the methods' logarithms. rev-vdW-DF2 and optB88-vdW are close kin, so their agreement shows little. Gases are ideal, with their translation, rigid rotation, symmetry number and spin. Vibrations from the clean face are r²SCAN+rVV10's harmonic ones for the same sort of state without the inhibitor, so they leave out any entropy that crowding takes. Estimated vibrations come from a rule of ours, which turns a gas's rigid motions into soft vibrations and is fitted to calculated ones, so their prefactors are only typical ones. On 919 calculated states, most of them outside that fit, it misses the free energy's thermal part by 12% on average (about 13-fold in a rate at 280 °C), and by far more with bulky ligands, so it's shifted to match a like calculated state where there is one. Every site is taken to cover 0.2 nm², to match the calculated one, to ignore its neighbours and to trap each molecule that strikes it while it's empty. Desorption follows from that by detailed balance. “At once” marks a constant over kT/h, about 10¹³ s⁻¹, where this theory fails and no spread is given. A reaction's rate is how fast an unreacted site is converted for good, if that were its only reaction. A product can fall back until its by-product leaves, or until a further step uses it up, which is assumed to take a second. Only the time that a site spends unreacted is counted, unless a reaction's note says otherwise, so a rate can exceed that step's. The rate includes the wait for a molecule, so it can't exceed the collisions, and methods that all reach that limit may still differ on the barrier. Tunnelling, other conformers and a weakly bound molecule's free gliding are left out, so the spread isn't the whole error. These are single steps on an ideal face, and not rates of growth."}, "known_errors": ["This method's transition states missed our check against measurements: r²SCAN+rVV10 put 18 of 19, mostly of small molecules on silicon and metals, lower against the gas than experiments do, and was off by 0.38 eV on average (76% of their mean size, or 3.7 decades in a rate at 250 °C), and rev-vdW-DF2 by 0.30 eV (59%). A second check judged r²SCAN+rVV10's mean errors by pass marks that we fixed beforehand. Its measurements are mostly of small molecules, and its desorptions mostly of weakly bound ones, near 200 K. The 55 free-energy barriers to desorption from metals were 22% off, mostly too high, which passes, but is no better than guessing one value for all (rev-vdW-DF2 was 30% off, mostly too low, and misses). Without Au and Ag r²SCAN+rVV10's error is 32%, which would miss. The 31 on bare oxides and graphite were 18% off, which passes (rev-vdW-DF2 was 29% off, and misses). The 20 prefactors of desorption were 1.5 decades off, mostly too high, which only just passes, but is no better than guessing one value for all. The 16 free-energy barriers to a first reaction on metals were 26% off, mostly too low, which misses (rev-vdW-DF2 was 26% off, mostly too low, and misses). The 14 free-energy barriers to a layer's decomposition on metals were 51% off, mostly too high, which misses, and is no better than guessing one value for all (rev-vdW-DF2 was 50% off, and misses). The worst was four times too high, in a perfect layer that left its fragments no free site, and 3 more layers gave no value. The 10 chances that a precursor reacts at a collision were 4.2 decades off, too high in 8, which misses, and is no better than guessing one value for all (rev-vdW-DF2 was 4.0 decades off, too high in 8, and misses). About half of those references are our estimates from the dose that saturates a face, whereas the calculation is for its best site. The 12 chances that H₂ or CH₄ reacts at a collision with a metal were 1.6 decades off, too high in 12, which passes (rev-vdW-DF2 was 1.0 decades off, too high in 10, and passes). The 43 full layers' densities were 27% off, which misses. On metals the outcome was right for 42 of 43 molecules that react on heating, and 18 of 27 that leave whole, which misses. Another 5 of its slowest cases hadn't ended. No rate was checked for a precursor of Mo, Ru or Hf, on a native oxide, or for any precursor on a layer.", "The layer is one packing in a small periodic cell, on an ideal slab, and a missing molecule repeats in every cell. A real layer has a range of gaps, and boundaries and dirt, and can spread aside to make room. A co-reactant can also change it, as by hydrolysing a silane's remaining ligands. So these numbers don't say whether a real film grows. No barrier in a layer has been checked against a measurement.", "Forty cases on layers were searched again, from another seed and with twice the effort. In r²SCAN+rVV10, 76 bound states moved by 0.06 eV on average (5% of the binding), and three were lower by 0.2 to 0.9 eV. 126 reactions' tops moved by 0.15 eV (13% of their mean distance from the gas's level): 12 were lower by 0.2 to 1.3 eV, and 14 higher by 0.2 to 1.0. So the fastest rate at 250 °C moved over a hundredfold on 17 of 75 faces. Both searches share their potentials and their rules for sites, and can miss the same path.", "Outside the rates, energies are electronic ones, extrapolated to no smearing, with no zero-point, thermal or entropy terms and no spin–orbit coupling. They hold for this slab and coverage, and the slab's size wasn't varied for this case.", "These are calculated steps on ideal slabs, and no forecast of whether or where a film grows, even where the methods agree. A rule that we built on such steps called 22 of 50 published cases of selective deposition rightly (44%), where always saying “no selectivity” gets 25."], "on_the_full_layer": {"the_layer_alone": {"room_above_the_roomiest_site_Å": 3.7, "work_function_eV": 2.92, "dipole_e_Å": 1.43}, "binding": {"value": {"quantity": "adsorption energy of the whole precursor, which is negative where it binds", "eV": {"r²SCAN+rVV10": -0.55, "optB88-vdW": -0.71, "rev-vdW-DF2": -0.5}, "agreement": "The slab's 3 methods with dispersion agree on the sign, and span 0.21 eV, or 38% of r²SCAN+rVV10's value."}, "held_by": "no bond or hydrogen bond, going by distances", "shortest_distances_Å": {"its Cl to the face's Ta": 3.59}, "height_of_its_Hf_above_the_undisturbed_layer's_highest_heavy_atom_Å": 1.1, "bader_charge_of_the_bound_molecule_e": -0.1, "notes_on_the_results": {"doubts": ["The whole precursor binds more strongly once it has entered between the inhibitors, which is listed as a reaction."]}}, "reactions": [{"sort": "scission of its Hf–Cl bond", "equation": "HfCl₄ → HfCl₃* + Cl*"}, {"sort": "an attack at the N that anchors the inhibitor, with a ligand going to the face's Ta", "equation": "[C₅H₁₄NSi]* + HfCl₄ → Cl* + [C₅H₁₄NSi]HfCl₃*", "outcome": "DFT converged a saddle, which in the learned potential leads from the whole precursor to the products. On the way in between the inhibitors, the potential found no hump that lay above both its own top of the reaction and a level 1.1 eV under the gas.", "values": [{"quantity": "energy of the saddle, from the layer and the gas apart", "eV": {"r²SCAN+rVV10": 0.45, "optB88-vdW": 0.51, "rev-vdW-DF2": 0.64}, "agreement": "The slab's 3 methods with dispersion agree on the sign, and span 0.19 eV, or 42% of r²SCAN+rVV10's value."}, {"quantity": "barrier, from the bound precursor to the saddle", "eV": {"r²SCAN+rVV10": 1.0, "optB88-vdW": 1.22, "rev-vdW-DF2": 1.14}, "agreement": "The slab's 3 methods with dispersion span 0.22 eV, or 22% of r²SCAN+rVV10's value."}, {"quantity": "reaction energy with all the products on the surface, from the layer and the gas apart", "eV": {"r²SCAN+rVV10": -0.47, "optB88-vdW": -0.44, "rev-vdW-DF2": -0.31}, "agreement": "The slab's 3 methods with dispersion agree on the sign, and span 0.16 eV, or 34% of r²SCAN+rVV10's value."}], "states": [{"state": "the reaction's top", "energy_eV": 0.45, "lengths_Å": {"Hf107–N78": 2.63, "Hf107–Cl108": 2.84, "Cl108–Ta60": 2.68}, "height_of_its_Hf_above_the_undisturbed_layer's_highest_heavy_atom_Å": 0.1, "bonded_neighbours_Å": {"Ta60": "Cl108 2.68, 10 Ta at 2.75 to 3.34", "N78": "C79 1.45, C77 1.45, Si65 1.78, Hf107 2.63", "Hf107": "H82 2.23, H84 2.28, Cl111 2.33, Cl110 2.33, Cl109 2.33, Cl108 2.84, C77 2.47, C79 2.50, N78 2.63", "Cl108": "Ta64 2.67, Ta60 2.68, Ta59 2.79, Hf107 2.84"}, "bader_charges_e": {"Ta60": 0.0, "N78": -1.49, "Hf107": 2.35, "Cl108": -0.81}, "work_function_eV": 3.53, "dipole_e_Å": 1.01}, {"state": "the products on the surface", "energy_eV": -0.47, "lengths_Å": {"Hf107–N78": 2.16, "Hf107–Cl108": 4.99, "Cl108–Ta60": 2.59}, "height_of_its_Hf_above_the_undisturbed_layer's_highest_heavy_atom_Å": 1.5, "bonded_neighbours_Å": {"Ta60": "Cl108 2.59, 10 Ta at 2.77 to 3.35", "N78": "C79 1.49, C77 1.49, Si65 1.86, Hf107 2.16", "Hf107": "N78 2.16, Cl111 2.31, Cl109 2.31, Cl110 2.33, C79 2.62, C77 2.74", "Cl108": "Ta60 2.59, Ta59 2.61, Ta64 2.62"}, "bader_charges_e": {"Ta60": 0.07, "N78": -1.48, "Hf107": 2.32, "Cl108": -0.78}, "work_function_eV": 3.2, "dipole_e_Å": 1.24}]}, {"sort": "the whole precursor's entry between the inhibitors, to bind there", "equation": "HfCl₄ → HfCl₄*, between the inhibitors"}], "rates": {"celsius": [150, 250, 350], "gas_pressure_Pa": 10, "log10_collisions_with_a_site_per_second": [4.2, 4.1, 4.1], "the_whole_molecule": {"vibrations": "estimated", "entropy_of_adsorption_J_per_mol_K_at_250_C_and_1_bar": -164, "desorption": {"log10_prefactor_per_second_at_250_C": 16.5, "arrhenius_activation_energy_eV_at_250_C": {"r²SCAN+rVV10": 0.43, "rev-vdW-DF2": 0.39, "optB88-vdW": 0.6}, "log10_rate_constant_per_second": {"r²SCAN+rVV10": [11.3, 12.3, 13.0], "rev-vdW-DF2": [11.9, 12.8, "at once"], "optB88-vdW": [9.3, 10.7, 11.6], "spread": [2.6, 2.1, null]}}, "log10_share_of_sites_taken_if_it_did_not_react": {"r²SCAN+rVV10": [-7.1, -8.2, -8.9], "rev-vdW-DF2": [-7.7, -8.6, -9.3], "optB88-vdW": [-5.2, -6.6, -7.6], "spread": [2.5, 2.0, 1.7]}}, "reactions": [{"equation": "HfCl₄ → HfCl₃* + Cl*"}, {"equation": "[C₅H₁₄NSi]* + HfCl₄ → Cl* + [C₅H₁₄NSi]HfCl₃*, where the inhibitor's group is in square brackets", "note": "By r²SCAN+rVV10 at 150 °C its product mostly falls back, so its rate rests on the assumed further step, and would be higher if that is quicker.", "vibrations": "estimated", "over_its_transition_state_from_the_bound_molecule": {"log10_prefactor_per_second_at_250_C": 11.6, "log10_rate_constant_per_second": {"r²SCAN+rVV10": [-0.1, 2.1, 3.6], "rev-vdW-DF2": [-1.8, 0.8, 2.5], "optB88-vdW": [-2.8, 0.0, 1.8], "spread": [2.7, 2.1, 1.8]}}, "log10_rate_per_site_per_second_if_it_were_the_only_reaction": {"r²SCAN+rVV10": [-8.1, -9.0, -9.6], "rev-vdW-DF2": [-10.0, -10.5, -10.9], "optB88-vdW": [-8.5, -9.3, -9.9], "spread": [1.9, 1.5, 1.3]}}, {"equation": "HfCl₄ → HfCl₄*, between the inhibitors"}]}}, "on_the_layer_with_one_molecule_missing": {"the_layer_alone": {"room_above_the_roomiest_site_Å": 5.5, "work_function_eV": 3.66, "dipole_e_Å": 0.93}, "binding": {"value": {"quantity": "adsorption energy of the whole precursor, which is negative where it binds", "eV": {"r²SCAN+rVV10": -3.07, "optB88-vdW": -2.7, "rev-vdW-DF2": -2.61}, "agreement": "The slab's 3 methods with dispersion agree on the sign, and span 0.46 eV, or 15% of r²SCAN+rVV10's value."}, "held_by": "bonding of its Hf to the face's Ta and bonding of its Cl to the face's Ta", "shortest_distances_Å": {"its Cl to the face's Ta": 2.57, "its Hf to the face's Ta": 2.61}, "height_of_its_Hf_above_the_undisturbed_layer's_highest_heavy_atom_Å": -1.9, "bader_charge_of_the_bound_molecule_e": -1.31}, "reactions": [{"sort": "scission of its Hf–Cl bond", "equation": "HfCl₄ → HfCl₃* + Cl*", "outcome": "DFT converged a saddle, which in the learned potential leads from the whole precursor to the products. On the way in between the inhibitors, the potential found no hump that lay above both its own top of the reaction and a level 1.1 eV under the gas.", "values": [{"quantity": "energy of the saddle, from the layer and the gas apart", "eV": {"r²SCAN+rVV10": -2.88, "optB88-vdW": -2.5, "rev-vdW-DF2": -2.44}, "agreement": "The slab's 3 methods with dispersion agree on the sign, and span 0.44 eV, or 15% of r²SCAN+rVV10's value."}, {"quantity": "barrier, from the bound precursor to the saddle", "eV": {"r²SCAN+rVV10": 0.18, "optB88-vdW": 0.2, "rev-vdW-DF2": 0.17}, "agreement": "The slab's 3 methods with dispersion span 0.03 eV, or 17% of r²SCAN+rVV10's value."}, {"quantity": "that top less the same reaction's on the clean face, each from its own reactants apart, in its own cell and at its own best site, which needn't be the same one", "eV": {"r²SCAN+rVV10": 0.55, "optB88-vdW": 0.26, "rev-vdW-DF2": 0.4}, "agreement": "The slab's 3 methods with dispersion agree on the sign, and span 0.29 eV, or 53% of r²SCAN+rVV10's value."}, {"quantity": "reaction energy with all the products on the surface, from the layer and the gas apart", "eV": {"r²SCAN+rVV10": -2.98, "optB88-vdW": -2.51, "rev-vdW-DF2": -2.5}, "agreement": "The slab's 3 methods with dispersion agree on the sign, and span 0.48 eV, or 16% of r²SCAN+rVV10's value."}], "states": [{"state": "the reaction's top", "energy_eV": -2.88, "lengths_Å": {"Hf86–Cl88": 2.61, "Cl88–Ta51": 3.11}, "height_of_its_Hf_above_the_undisturbed_layer's_highest_heavy_atom_Å": -1.9, "bonded_neighbours_Å": {"Ta51": "Cl87 2.64, 10 Ta at 2.84 to 3.40, Hf86 3.48", "Hf86": "Cl90 2.49, Cl89 2.52, Cl87 2.61, Cl88 2.61, Ta63 2.59, Ta64 3.37, Ta51 3.48, Ta59 3.58, Ta62 3.69", "Cl88": "Ta62 2.60, Hf86 2.61"}, "bader_charges_e": {"Ta51": 0.17, "Hf86": 1.53, "Cl88": -0.76}, "work_function_eV": 3.48, "dipole_e_Å": 1.04}, {"state": "the products on the surface", "energy_eV": -2.98, "lengths_Å": {"Hf86–Cl88": 3.7, "Cl88–Ta51": 2.69}, "height_of_its_Hf_above_the_undisturbed_layer's_highest_heavy_atom_Å": -1.9, "bonded_neighbours_Å": {"Ta51": "Cl87 2.66, Cl88 2.69, 10 Ta at 2.82 to 3.43, Hf86 3.66", "Hf86": "Cl89 2.45, Cl90 2.47, Cl87 2.57, Ta63 2.59, Ta64 3.16, Ta59 3.40, Ta51 3.66, Ta52 3.70", "Cl88": "Ta50 2.51, Ta62 2.60, Ta51 2.69"}, "bader_charges_e": {"Ta51": 0.28, "Hf86": 1.35, "Cl88": -0.76}, "work_function_eV": 3.4, "dipole_e_Å": 1.09}], "positions_Å": {"the reaction's top": "Ta51 5.72 0.03 13.04; Ta52 4.74 2.69 12.97; Ta59 0.01 0.00 13.09; Ta62 3.78 -2.67 12.98; Ta64 1.90 2.69 13.12; Hf86 2.94 0.20 15.13; Cl87 5.27 1.39 15.26; Cl88 4.61 -1.80 15.29; Cl89 2.19 2.55 15.64; Cl90 0.61 -0.46 15.71"}}], "not_searched": ["No further reaction was searched, since in the learned potential the precursor reacts freely with the face itself."], "rates": {"celsius": [150, 250, 350], "gas_pressure_Pa": 10, "log10_collisions_with_a_site_per_second": [4.2, 4.1, 4.1], "the_whole_molecule": {"vibrations": "estimated", "entropy_of_adsorption_J_per_mol_K_at_250_C_and_1_bar": -192, "desorption": {"log10_prefactor_per_second_at_250_C": 17.9, "arrhenius_activation_energy_eV_at_250_C": {"r²SCAN+rVV10": 3.01, "rev-vdW-DF2": 2.55, "optB88-vdW": 2.64}, "log10_rate_constant_per_second": {"r²SCAN+rVV10": [-17.9, -11.0, -6.4], "rev-vdW-DF2": [-12.4, -6.6, -2.7], "optB88-vdW": [-13.5, -7.5, -3.4], "spread": [5.5, 4.4, 3.7]}}, "log10_share_of_sites_taken_if_it_did_not_react": {"r²SCAN+rVV10": [0.0, 0.0, 0.0], "rev-vdW-DF2": [0.0, 0.0, 0.0], "optB88-vdW": [0.0, 0.0, 0.0], "spread": [0.0, 0.0, 0.0]}}, "reactions": [{"equation": "HfCl₄ → HfCl₃* + Cl*", "note": "By r²SCAN+rVV10 at 150 °C its product mostly falls back, so its rate rests on the assumed further step, and would be higher if that is quicker, as when its parts move apart on the metal or one of them desorbs.", "vibrations": "from the clean face and estimated", "over_its_transition_state_from_the_bound_molecule": {"log10_prefactor_per_second_at_250_C": 13.1, "arrhenius_activation_energy_eV_at_250_C": {"r²SCAN+rVV10": 0.23, "rev-vdW-DF2": 0.22, "optB88-vdW": 0.25}, "log10_rate_constant_per_second": {"r²SCAN+rVV10": [10.4, 10.9, 11.3], "rev-vdW-DF2": [10.5, 11.0, 11.4], "optB88-vdW": [10.2, 10.7, 11.1], "spread": [0.3, 0.3, 0.3]}}, "log10_reverse_rate_constant_per_second": {"r²SCAN+rVV10": [11.1, 11.3, 11.5], "rev-vdW-DF2": [11.5, 11.6, 11.7], "optB88-vdW": [12.0, 12.0, 12.1], "spread": [0.9, 0.7, 0.6]}, "log10_rate_of_first_reaching_its_product_per_site_per_second": {"r²SCAN+rVV10": [4.2, 4.1, 4.1], "rev-vdW-DF2": [4.2, 4.1, 4.1], "optB88-vdW": [4.2, 4.1, 4.1], "spread": [0.0, 0.0, 0.0]}, "log10_rate_per_site_per_second": {"r²SCAN+rVV10": [-0.7, -0.4, -0.2], "rev-vdW-DF2": [-0.9, -0.6, -0.3], "optB88-vdW": [-1.8, -1.3, -0.9], "spread": [1.1, 0.9, 0.7]}}]}}, "run_times": ["annealing of the layer with the learned potential PET-MAD and D3(BJ), 2 runs (85 to 106 atoms): 264 to 325 s each on 16 vCPUs (AMD EPYC).", "search for the precursor's poses on the layer with the learned potential PET-MAD and D3(BJ), 2 runs (90 to 111 atoms): 386 to 667 s each on 16 vCPUs (AMD EPYC).", "search for the precursor's reaction in the layer with the learned potential PET-MAD and D3(BJ), 3 runs (90 to 111 atoms): 829 to 1,675 s each on 16 vCPUs (AMD EPYC, Intel Xeon).", "r²SCAN+rVV10 relaxation of a molecule in the DFT code, with the learned potential PET-MAD choosing the steps (5 atoms): 25 s on 8 vCPUs (AMD EPYC).", "r²SCAN+rVV10 single point of a molecule in the DFT code, with a search for lower electronic states (5 atoms): 30 s on 8 vCPUs (AMD EPYC).", "r²SCAN+rVV10 relaxation, with the learned potential PET-MAD choosing the steps, 11 runs (85 to 111 atoms): 121 to 1,472 s each on 16 vCPUs (AMD EPYC, Intel Xeon).", "anneals by molecular dynamics, and relaxations with a learned potential, and not DFT, 6 runs (90 to 111 atoms): 38 to 162 s each on one shared H100.", "r²SCAN+rVV10 single point, with a search for lower electronic states, 13 runs (85 to 111 atoms): 1,715 to 3,568 s each on 16 vCPUs (AMD EPYC, Intel Xeon).", "r²SCAN+rVV10 held relaxation, with the learned potential PET-MAD choosing the steps (111 atoms): 364 s on 16 vCPUs (AMD EPYC).", "r²SCAN+rVV10 search for a saddle in the DFT code, with the learned potential PET-MAD choosing the steps, 3 runs (90 to 111 atoms): 533 to 812 s each on 16 vCPUs (AMD EPYC, Intel Xeon).", "rev-vdW-DF2 single point, with a search for lower electronic states, 13 runs (85 to 111 atoms): 779 to 1,694 s each on 16 vCPUs (AMD EPYC, Intel Xeon).", "optB88-vdW single point, with a search for lower electronic states, 13 runs (85 to 111 atoms): 782 to 1,389 s each on 16 vCPUs (AMD EPYC, Intel Xeon).", "rev-vdW-DF2 single point of a molecule in the DFT code, with a search for lower electronic states (5 atoms): 24 s on 8 vCPUs (AMD EPYC).", "optB88-vdW single point of a molecule in the DFT code, with a search for lower electronic states (5 atoms): 24 s on 8 vCPUs (AMD EPYC)."]}